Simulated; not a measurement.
{"formula": "LaSc2MgPt2", "space_group": "P-3m1", "property": "plasma frequency and Fermi velocity", "method": {"name": "r²SCAN", "program": "The DFT code and BoltzTraP2 26.3.1", "known_error": "In our tests on 28 metals, its plasma frequencies missed the measured ones by 13% in the median and were mostly too high, most of all in the magnets Fe and FeSn, at 1.7 and 2.6 times the measured."}, "notes": ["BoltzTraP2 interpolated the bands from 1238 irreducible k-points. The sums over the Fermi surface are at 300 K, without spin–orbit coupling. The plasma frequency is Drude's, unscreened. All electrons are taken to have one mean free path λ, which isn't calculated. Correlations that make electrons heavier are left out."], "structure": {"cell": {"a": 4.745, "c": 6.773}, "sites": [["La", "1a", 0, 0, 0], ["Sc", "2d", "1/3", "2/3", 0.3371], ["Mg", "1b", 0, 0, 0.5], ["Pt", "2d", "1/3", "2/3", 0.7296]], "relaxed_in": "r²SCAN", "starting_structure": "a calculated one from the Alexandria database"}, "values": {"plasma_frequency_eV": 3.41, "rms_fermi_velocity_1e5_m_per_s": 3.61, "resistivity_times_mean_free_path_1e-16_ohm_m2": 16.4, "lowest_plasma_frequency_eV": 3.31, "highest_plasma_frequency_eV": 3.59, "resistivity_times_mean_free_path_along_best_axis_1e-16_ohm_m2": 13.4, "resistivity_times_mean_free_path_along_worst_axis_1e-16_ohm_m2": 18.5}, "ground_state": {"method": "r²SCAN", "program": "dft", "energy_above_hull_meV_per_atom": 52, "magnetic_order": "none"}, "notes_on_the_results": {"notes": ["The plasma frequency is 3.31 eV in the ab plane and 3.59 along c, with a root mean square of 3.41. On their own k-mesh, these sums have 0.75 states per eV and atom at the Fermi level.", "The resistivity times λ is 18.5 × 10⁻¹⁶ Ω m² in the ab plane and 13.4 along c, with a harmonic mean of 16.4."]}, "run_times": {"this_property": ["r²SCAN single point with band energies, 2 runs (6 atoms, 450 k-points): 10 s (bands at 80 k-points) and 19 s (bands at 198 k-points) on 4 vCPUs (AMD EPYC).", "r²SCAN single point with band energies, 5 runs (6 atoms, 450 k-points): from 10 s (bands at 320 k-points) to 17 s (bands at 1,238 k-points) on 16 vCPUs (AMD EPYC), summing to 61 s.", "BoltzTraP2, band interpolation and Boltzmann transport, 4 runs (6 atoms, 4 bands): from 3 s (80 irreducible k-points) to 9 s (1,238 irreducible k-points) on 4 vCPUs (AMD EPYC), summing to 19 s.", "Together these used 19 vCPU-minutes."]}}